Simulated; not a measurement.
{"formula": "Ir2MoSi", "space_group": "P4/mmm", "property": "relaxed structure and formation energy", "method": {"name": "r²SCAN", "program": "our DFT code", "known_error": "On alloys and other crystals with few anions or none in our tests, it missed measured formation enthalpies by 0.05 eV per atom and volumes by 1.5% on average. Its competing phases and elements may have used any of our builds. Put on one zero, their energies agreed within 0.13 meV per atom in nine of ten, but about one magnetic run in fifty ended in another state."}, "notes": ["A learned potential took the relaxation's first steps, and DFT finished it. No distortion of lower symmetry was looked for, except any that an order of spins or orbitals brings, so the crystal may be unstable against one.", "The values with spin–orbit coupling rest on a further run, with no atom moved and the spins started along c. All the others leave it out. In our tests on six compounds, our DFT code and VASP differed by 0.01 eV per atom on average in the coupling's effect on the formation energy.", "The hull is built from a list of measured and predicted phases of these elements, in the same method. Most of those were relaxed by a learned potential and then loosely by DFT, which in a few left the potential's cell as it was.", "In our tests the cohesive energies of 22 transition metals missed by 0.4 eV per atom on average, and a compound carries its elements' errors in proportion.", "The states at the Fermi level are averaged over about 0.1 eV.", "The formation energy is relative to fcc Ir, bcc Mo and diamond Si.", "Our list of phases has no other structure of this formula, so none was compared."], "caution": "Some of these results are doubtful; see the notes after them.", "values": {"formation_energy_eV_per_atom": -0.463, "energy_above_hull_meV_per_atom": 75, "cohesive_energy_eV_per_atom": 6.6, "band_gap_eV": 0.0, "states_at_fermi_level_per_eV_per_atom": 0.24, "unenhanced_sommerfeld_coefficient_mJ_per_K2_per_mol_of_atoms": 0.56, "density_g_per_cm3": 15.24, "volume_Å3_per_atom": 13.85, "magnetic_order": "antiferromagnetic", "kind_of_order_is_decided_in_this_method": true, "net_moment_μB_per_formula_unit": 0.0, "formation_energy_with_spin_orbit_eV_per_atom": -0.442, "band_gap_with_spin_orbit_eV": 0.0, "states_at_fermi_level_with_spin_orbit_per_eV_per_atom": 0.25, "dimensions_of_bonding": 3, "is_polar": false, "nearest_neighbours_Å": {"Ir–Si": 2.48, "Mo–Mo": 2.81}, "neighbours": {"Ir": "4 Si at 2.48 Å, 5 Ir (4 at 2.81 and 1 at 2.95 Å) and 4 Mo at 2.84 Å", "Mo": "4 Mo at 2.81 Å and 8 Ir at 2.84 Å [cuboctahedron]", "Si": "8 Ir at 2.48 Å and 4 Si at 2.81 Å [distorted cuboctahedron]"}, "shortest_distances_of_other_pairs_Å": {"Mo–Si": 3.51}, "lowest_mixture_of_other_formulas": [{"formula": "Ir3Si2", "space_group": "P-3m1", "share_of_atoms": 0.417, "formation_energy_eV_per_atom": -0.68, "structure_is_by_analogy": true}, {"formula": "MoIr", "space_group": "Pmma", "share_of_atoms": 0.333, "formation_energy_eV_per_atom": -0.34, "structure_is_from": "the Materials Project"}, {"formula": "MoIrSi", "space_group": "Pnma", "share_of_atoms": 0.25, "formation_energy_eV_per_atom": -0.567, "structure_is_from": "OQMD"}], "energy_above_that_mixture_meV_per_atom": 75}, "structure": {"cell": {"a": 2.811, "c": 7.011}, "sites": [["Ir", "2g", 0, 0, 0.2894], ["Mo", "1c", 0.5, 0.5, 0], ["Si", "1d", 0.5, 0.5, 0.5]], "relaxed_in": "r²SCAN", "before_relaxation": {"source": "a calculated one from the Alexandria database", "space_group": "P4/mmm", "cell": {"a": 2.828, "c": 7.053}, "sites": [["Ir", "2g", 0, 0, 0.2876], ["Mo", "1c", 0.5, 0.5, 0], ["Si", "1d", 0.5, 0.5, 0.5]]}}, "notes_on_the_results": {"notes": ["Only some starts reach its moments, and DFT often gives such a metal moments that the real one lacks, so this one's may not be real.", "Its electrons could fill whole bands, but these overlap the next by at least 1.15 eV."]}, "run_times": {"relaxation_and_ground_state": ["The learned potential PET-MAD, first guess at the structure, which DFT may not use (4 atoms): 14 s on 4 vCPUs (AMD EPYC).", "Our DFT code, r²SCAN single point, 16 runs: from 4 s (4 atoms, 648 k-points, light settings) to 31 s (16 atoms, 200 k-points, spin-polarised, light settings) on 4 vCPUs (Intel Xeon), summing to 3.2 min.", "Our DFT code, r²SCAN relaxation, 4 runs (4 atoms, 726 k-points, spin-polarised): from 15 s (5 steps) to 18 s (6 steps) on 4 vCPUs (Intel Xeon), summing to 66 s.", "Our DFT code, r²SCAN relaxation, 2 runs: 10 s (8 atoms, 384 k-points, spin-polarised, 5 steps) and 16 s (4 atoms, 3,888 k-points, 6 steps) on 16 vCPUs (Intel Xeon).", "Our DFT code, r²SCAN single point with band energies (8 atoms, 810 k-points, bands at 205 k-points, spin-polarised): 12 s on 16 vCPUs (Intel Xeon).", "Our DFT code, r²SCAN single point with density of states (8 atoms, 216 k-points, 1,728-point k-mesh for the density of states, spin-polarised): 17 s on 16 vCPUs (Intel Xeon).", "Our DFT code, r²SCAN+SOC single point with density of states (8 atoms, 216 k-points, 1,728-point k-mesh for the density of states): 38 s on 16 vCPUs (Intel Xeon).", "Together these used 43 vCPU-minutes."]}}